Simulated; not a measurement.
{"formula": "SrCaSn2O6", "space_group": "Pmc2_1", "property": "elastic stiffness", "method": {"name": "r²SCAN, from the stresses under strains of about 1% with the atoms relaxed, at 0 K", "program": "dft", "known_error": "In our tests of r²SCAN on semiconductors and insulators without moments, the bulk modulus was typically 6% from the measured one (167 crystals), and the shear modulus 4%, mostly too high (57)."}, "notes": ["The constants are the independent ones, in Voigt's notation, with x along a and y in the plane of a and b.", "The first three moduli are a polycrystal's, as Hill's means of Reuss's and Voigt's bounds, and they give the sound speeds and the Debye temperature. The hydrostatic bulk modulus is a single crystal's, in the limit of zero pressure. The minimum conductivity is Cahill's estimate of what vibrations alone would carry in the same solid fully disordered, at high temperature, and isn't the crystal's.", "An elastically stable crystal can still have unstable vibrations.", "The values leave out spin–orbit coupling.", "The remaining notes are on the crystal's structure and ground state.", "The gap in r²SCAN is typically 20 to 30% too narrow, by our tests."], "structure": {"cell": {"a": 8.005, "b": 5.616, "c": 5.712}, "sites": [["Sr", "2a", 0, 0.239, 0], ["Ca", "2b", 0.5, 0.2577, 0.0863], ["Sn", "4c", 0.2545, 0.2491, 0.5389], ["O", "2a", 0, 0.324, 0.5545], ["O", "2b", 0.5, 0.1536, 0.5022], ["O", "4c", 0.2125, 0.0443, 0.2457], ["O", "4c", 0.3022, 0.4547, 0.8321]], "relaxed_in": "r²SCAN", "starting_structure": "a calculated one from the Open Quantum Materials Database"}, "values": {"bulk_modulus_GPa": 163, "shear_modulus_GPa": 86.6, "young_modulus_GPa": 221, "poisson_ratio": 0.27, "elastically_stable": true, "elastic_constants_GPa": {"C11": 280, "C12": 107, "C13": 101, "C22": 264, "C23": 116, "C33": 276, "C44": 86.6, "C55": 98.2, "C66": 84.4}, "density_g_per_cm3": 5.96, "hydrostatic_bulk_modulus_GPa": 163, "bulk_modulus_bounds_GPa": [163, 163], "shear_modulus_bounds_GPa": [86.3, 86.9], "universal_anisotropy_index": 0.04, "bulk_over_shear_modulus": 1.88, "young_moduli_along_x_y_z_GPa": [224, 198, 212], "linear_compressibilities_along_x_y_z_per_TPa": [2.05, 2.08, 1.99], "longitudinal_sound_speed_km_per_s": 6.84, "transverse_sound_speed_km_per_s": 3.81, "mean_sound_speed_km_per_s": 4.24, "debye_temperature_K": 540, "minimum_lattice_thermal_conductivity_W_per_m_K": 1.5}, "ground_state": {"method": "r²SCAN", "program": "dft", "energy_above_hull_meV_per_atom": 11, "magnetic_order": "none"}, "run_times": {"this_property": ["r²SCAN relaxation in a fixed cell for the elastic constants, 7 runs (20 atoms, 72 k-points): from 11 s (3 steps) to 20 s (4 steps) on 16 vCPUs, summing to 2.0 min."]}}